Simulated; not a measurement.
{"formula": "Sr2MgS3", "space_group": "Pnma", "property": "effective masses", "method": {"name": "r²SCAN without spin–orbit coupling or phonons, as the bare bands' conductivity masses, averaged over each edge's carriers at 300 K", "program": "The DFT code and BoltzTraP2 26.3.1", "known_error": "In our tests against HSE06 with spin–orbit coupling, r²SCAN's mean masses were 8% off for the electrons of 12 semiconductors and 13% off for the holes of nine, which were mostly too light."}, "notes": ["A carrier's mass is the harmonic mean over directions.", "The distance to the next band is the least at one k-point, among the states within 0.1 eV of the edge.", "The remaining notes are on the crystal's structure and ground state.", "The gap in r²SCAN is typically 20 to 30% too narrow, by our tests."], "values": {"electron_mass_mₑ": 0.5, "electron_masses_by_direction_mₑ": {"along b": 0.36, "along a": 0.53, "along c": 0.76}, "electron_density_of_states_mass_mₑ": 0.51, "effective_density_of_conduction_states_at_300_K_per_cm3": 9.3e+18, "conduction_bottom_at": "Γ", "distance_to_the_next_conduction_band_eV": 0.16, "hole_mass_mₑ": 1.1, "hole_masses_by_direction_mₑ": {"along c": 0.55, "along a": 1.5, "along b": 3.2}, "hole_density_of_states_mass_mₑ": 1.2, "effective_density_of_valence_states_at_300_K_per_cm3": 3.5e+19, "valence_top_at": "Γ", "distance_to_the_next_valence_band_eV": 0.14}, "structure": {"cell": {"a": 8.663, "b": 4.122, "c": 16.564}, "sites": [["Sr", "4c", 0.0934, 0.25, 0.2178], ["Sr", "4c", 0.2161, 0.25, 0.9516], ["Mg", "4c", 0.1081, 0.25, 0.6247], ["S", "4c", 0.0357, 0.25, 0.4031], ["S", "4c", 0.1648, 0.25, 0.7695], ["S", "4c", 0.3679, 0.25, 0.5723]], "relaxed_in": "r²SCAN", "starting_structure": "a calculated one from the Open Quantum Materials Database"}, "ground_state": {"method": "r²SCAN", "program": "dft", "energy_above_hull_meV_per_atom": 58, "magnetic_order": "none"}, "run_times": {"this_property": ["r²SCAN single point with band energies, 6 runs (24 atoms, 16 k-points): from 11 s (bands at 28 k-points) to 40 s (bands at 320 k-points) on 16 vCPUs (AMD EPYC), summing to 2.8 min.", "BoltzTraP2, band interpolation and Boltzmann transport (24 atoms, 8 bands, 505 irreducible k-points): 6 s on 4 vCPUs (AMD EPYC).", "Together these used 45 vCPU-minutes."]}}